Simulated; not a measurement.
{"formula": "Sr2USe4", "space_group": "Pbam", "property": "electric field gradients and quadrupole couplings", "method": {"name": "r²SCAN+rVV10", "program": "dft", "known_error": "In our tests on 74 crystals, none a known magnet or with a U, 83 quadrupole couplings lay typically 10% from the measured ones, but small ones can be far off, and in four salts with nearly degenerate d orbitals Fe's Mössbauer splittings were mostly 1.6 to 3 times too large."}, "notes": ["The gradients are for atoms at rest. Vzz is the tensor's principal value of largest size. A coupling is the size of eQVzz/h, for the isotope's tabulated quadrupole moment Q (Stone, IAEA, INDC(NDS)-0833, 2021). A site's number counts its element's sites in the structure's order.", "Spin–orbit coupling is left out, which can move the gradients at and beside U. In our tests it moved some heavy elements' by next to nothing, and Bi's in Bi₂Se₃ by over half.", "The gradients are those of the magnetic state, whose order, uneven filling of the orbitals or slight distortion can give a site a gradient or an asymmetry that the structure's symmetry forbids. Where it makes a site's atoms differ, the largest is given. An NQR line leaves out the hyperfine field of that order, which would split it.", "The remaining notes are on the crystal's structure and ground state.", "A partly filled 5f shell has several states in r²SCAN, and a calculation can end in one that is up to 0.1 eV per atom above the lowest, with another gap and another ranking of the magnetic orders.", "The ground state's moments on uranium are the spins alone, without the orbital moments that spin–orbit coupling brings. The real moments on uranium, and their order, may be quite different, or they may vanish.", "r²SCAN puts the filled 5f levels of uranium too high and the empty ones too low, so the real gap may be much wider than r²SCAN's.", "With spin–orbit coupling a gap in r²SCAN+rVV10 is usually too narrow, so it needn't be nearer the real one than the gap without.", "r²SCAN+rVV10 can choose the wrong magnetic order, or give one to a crystal that really has none."], "caution": "Some of these results are doubtful; see the notes after them.", "values": {"sites": {"Sr": {"Vzz_1e21_V_per_m2": 3.09, "asymmetry": 0.93, "Vzz_axis": "at 73° to its shortest bond (to Se)", "isotope": "87Sr", "quadrupole_coupling_size_MHz": 22.8, "highest_NQR_line_MHz": 3.52}, "U": {"Vzz_1e21_V_per_m2": null}, "Se1": {"Vzz_1e21_V_per_m2": 2.63, "asymmetry": 0.09}, "Se2": {"Vzz_1e21_V_per_m2": -2.22, "asymmetry": 0.48}}}, "structure": {"cell": {"a": 7.658, "b": 12.487, "c": 4.388}, "sites": [["Sr", "4g", 0.088, 0.3169, 0], ["U", "2b", 0, 0, 0.5], ["Se", "4g", 0.2345, 0.0488, 0], ["Se", "4h", 0.1319, 0.7928, 0.5]], "relaxed_in": "r²SCAN+rVV10", "starting_structure": "a calculated one from the Alexandria database"}, "ground_state": {"method": "r²SCAN+rVV10", "program": "dft", "energy_above_hull_meV_per_atom": 19, "magnetic_order": "antiferromagnetic", "kind_of_order_is_decided_in_this_method": false}, "notes_on_the_results": {"notes": ["In 10²¹ V/m², Vzz comes out as −5.26 (asymmetry 0.46) at U. That isn't given as a value, since the f shell may be partly filled, and this calculation can't be relied on for which of its orbitals are filled.", "Where the asymmetry is near 1, Vzz's sign and axis say little.", "The remaining notes are on the crystal's structure and ground state.", "The magnetic order is undecided, since the lowest states are too close to rank with confidence.", "The gap depends on the order: in r²SCAN+rVV10 and on the same k-points, another state, with a net moment of 2.0 μB per formula unit, has a gap that is 0.08 eV narrower."]}, "run_times": {"this_property": ["r²SCAN+rVV10 single point with electric field gradients (14 atoms, 135 k-points, spin-polarised): 2.8 min on 16 vCPUs (Intel Xeon)."]}}